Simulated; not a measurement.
{"formula": "C12H8CuN8NiO4", "space_group": "C2/c", "property": "Bader charges", "method": {"name": "r²SCAN+rVV10, with Bader's analysis of the density", "program": "our DFT code", "known_error": "In our tests on over 100 crystals, our DFT code's and VASP's mean charges of an element differed by 0.01 e in the median, and by about 0.3 e at most, in perchlorates, where our DFT code's match a calculation with all the electrons."}, "notes": ["Sites are numbered by element in the order of the structure's list, and are given only where an element's atoms differ by 0.05 e or more.", "A Bader charge is not an oxidation state: in a salt it's usually smaller, and in an alloy it also counts how the atoms share the space.", "Our own script averages the atoms' charges, and gives any maximum of the density on a bond between two like atoms of a non-metal or metalloid to those atoms.", "The remaining notes are on the crystal's structure and ground state.", "r²SCAN makes azides too stable beside N₂. So an azide can seem stable though the real one would release energy by giving off N₂.", "r²SCAN binds monovalent Cu in oxides too weakly against divalent Cu and the metal, by about 0.1 eV for each Cu atom in our test against measurement. So it makes Cu₂O unstable against CuO and Cu, though the real one is stable.", "Without a U, the gap in r²SCAN+rVV10 of a compound with moments on an open d shell can be several times too narrow.", "r²SCAN+rVV10 can choose the wrong magnetic order, or give one to a crystal that really has none."], "caution": "The crystal's structure or ground state is in some doubt; see the notes after the results.", "values": {"mean_charges_e": {"Cu": 1.2, "Ni": 1.28, "C": 0.46, "O": -1.24, "N": -0.49, "H": 0.11}, "charges_of_unlike_sites_e": {"C1": 0.53, "C2": 1.73, "C3": 0.53, "C4": 0.0, "C5": -0.02, "C6": 0.0, "N1": -0.01, "N2": -0.22, "N3": -0.41, "N4": -1.32}, "mean_basin_volumes_Å3": {"Cu": 10.1, "Ni": 8.9, "C": 9.5, "O": 14.1, "N": 13.7, "H": 5.8}}, "structure": {"cell": {"a": 12.53, "b": 13.33, "c": 10.387, "beta": 105.84}, "sites": [["Cu", "4a", 0, 0, 0], ["Ni", "4e", 0, 0.1445, 0.25], ["C", "8f", 0.1335, 0.3385, 0.3065], ["C", "8f", 0.1379, 0.0434, 0.817], ["C", "8f", 0.1929, 0.223, 0.1765], ["C", "8f", 0.2113, 0.4082, 0.2914], ["C", "8f", 0.2191, 0.1167, 0.7876], ["C", "8f", 0.2266, 0.2123, 0.8423], ["O", "8f", 0.1043, 0.0647, 0.9178], ["O", "8f", 0.1109, 0.0309, 0.2407], ["N", "8f", 0.0269, 0.2772, 0.5823], ["N", "8f", 0.037, 0.207, 0.5229], ["N", "8f", 0.0492, 0.1346, 0.4584], ["N", "8f", 0.1222, 0.248, 0.2475], ["H", "8f", 0.0772, 0.3556, 0.3662], ["H", "8f", 0.1702, 0.2358, 0.8986], ["H", "8f", 0.1824, 0.1492, 0.1317], ["H", "8f", 0.2165, 0.481, 0.339]], "relaxed_in": "r²SCAN+rVV10", "starting_structure": "a measured one from the Crystallography Open Database"}, "ground_state": {"method": "r²SCAN+rVV10", "program": "our DFT code", "energy_above_hull_meV_per_atom": 295, "magnetic_order": "ferromagnetic", "kind_of_order_is_decided_in_this_method": false}, "notes_on_the_results": {"notes": ["The basins leave out 17% of the cell, where the density is under 0.001 electrons per bohr³.", "The remaining notes are on the crystal's structure and ground state.", "The magnetic order is undecided, since the lowest states are too close to rank with confidence."]}, "run_times": {"this_property": ["Our DFT code, r²SCAN+rVV10 single point with Bader charges (68 atoms, 48 k-points, spin-polarised): 2.1 min on 16 vCPUs (AMD EPYC)."]}}